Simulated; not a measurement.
{"formula": "Ti3VC3", "space_group": "Cmcm", "property": "orbital make-up of the electronic states", "method": {"name": "r²SCAN, with Löwdin's projections of the states", "program": "our DFT code", "known_error": "In our tests on 61 crystals, our DFT code and VASP agreed within 0.05 eV on a centre and 1 point on a share nine times in ten, but another choice of orbitals often changes a share by 10 to 60% of itself, and typically moves a centre by 0.1 eV, or by 0.3 for an early metal's d and 0.7 for a metal's p."}, "notes": ["Our DFT code projects the states on free atoms' orbitals, made orthogonal by Löwdin's method, and our own script averages over energy, so counts and shares are approximate.", "A shell's centre is the mean energy of the middle 80% of its filled states, over all its element's atoms, and its marks are the means around their 10% and 90% points. Its count includes its share of the bonds, so a formally empty shell has one too.", "Energies are from the Fermi level, and states are counted down to −17 eV. A shell may have gaps between its marks, so its centre is a mean and needn't be a level. Weight in a distant band can pull a mark far out, and the centre too.", "Densities of states are of both spins, and are converged to about 5%, except beside narrow peaks and in dips. Those at the Fermi level are averaged over about 0.1 eV, so beside a steep edge they take in its tail.", "The rest of the states lies in shells that aren't named, such as most elements' outer s, or in no orbital, as between the atoms. Most metals' empty p shells aren't projected on, so their neighbours' counts and shares take in part of that weight.", "The remaining notes are on the crystal's structure and ground state.", "r²SCAN can give a metal moments that are too large, or that the real one lacks, and can choose the wrong order."], "structure": {"cell": {"a": 8.284, "b": 8.668, "c": 4.35}, "sites": [["Ti", "4c", 0, 0.1135, 0.25], ["Ti", "8g", 0.2472, 0.3763, 0.25], ["V", "4c", 0, 0.6468, 0.25], ["C", "4c", 0, 0.8731, 0.25], ["C", "8g", 0.2391, 0.6243, 0.25]], "relaxed_in": "r²SCAN", "starting_structure": "a calculated one from the Alexandria database"}, "values": {"filled_shells": {"Ti 3d": {"electrons_per_atom": 2.8, "centre_eV": -2.81, "lower_mark_eV": null, "upper_mark_eV": -0.6}, "V 3d": {"electrons_per_atom": 3.7, "centre_eV": -2.2, "lower_mark_eV": -5.8, "upper_mark_eV": -0.4}, "C 2p": {"electrons_per_atom": 3.4, "centre_eV": -3.47, "lower_mark_eV": -5.1, "upper_mark_eV": -1.9}}, "states_at_the_fermi_level_per_eV_per_atom": 0.27, "mean_states_per_eV_per_atom_in_ranges_from_the_fermi_level": {"−1.5 to 0 eV": 0.45, "−0.3 to 0 eV": 0.36, "0 to 0.3 eV": 0.35, "0 to 1.5 eV": 0.51}, "shares_at_the_fermi_level_percent": {"Ti 3d": 49, "V 3d": 33, "C 2p": 13, "the rest": 5}, "states_at_the_fermi_level_per_eV_per_atom_of_its_element": {"Ti 3d": 0.32, "V 3d": 0.63, "C 2p": 0.085}}, "ground_state": {"method": "r²SCAN", "program": "our DFT code", "energy_above_hull_meV_per_atom": 78, "magnetic_order": "antiferromagnetic"}, "notes_on_the_results": {"notes": ["Part of Ti 3d lies far down, among the s bands, which pull its lower mark down to −7.7 eV, so that isn't given as a value.", "Within 1.5 eV of the Fermi level the density of states, per eV and atom and averaged over about 0.1 eV, is highest (0.79) at +0.80 eV. Within 1.5 eV of the Fermi level it is lowest (0.27) at −0.05 eV."]}, "run_times": {"this_property": ["Our DFT code, r²SCAN single point with density of states (14 atoms, 288 k-points, 1,815-point k-mesh for the density of states, spin-polarised): 2.5 min on 16 vCPUs (AMD EPYC)."]}}